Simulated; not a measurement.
{"formula": "RbLiS", "space_group": "P4/nmm", "property": "Bader charges", "method": {"name": "r²SCAN, with Bader's analysis of the density", "program": "our DFT code", "known_error": "In our tests on over 100 crystals, our DFT code's and VASP's mean charges of an element differed by 0.01 e in the median, and by about 0.3 e at most, in perchlorates, where our DFT code's match a calculation with all the electrons."}, "notes": ["A Bader charge is not an oxidation state: in a salt it's usually smaller, and in an alloy it also counts how the atoms share the space.", "Our own script averages the atoms' charges, and gives any maximum of the density on a bond between two like atoms of a non-metal or metalloid to those atoms.", "The remaining notes are on the crystal's structure and ground state.", "The gap in r²SCAN is typically 20 to 30% too narrow, by our tests."], "caution": "The crystal's structure or ground state is in some doubt; see the notes after the results.", "structure": {"origin_choice": 2, "cell": {"a": 4.41, "c": 7.266}, "sites": [["Rb", "2c", 0.25, 0.25, 0.3407], ["Li", "2a", 0.75, 0.25, 0], ["S", "2c", 0.25, 0.25, 0.8247]], "relaxed_in": "r²SCAN", "starting_structure": "a measured one from the Crystallography Open Database"}, "values": {"mean_charges_e": {"Rb": 0.76, "Li": 0.88, "S": -1.65}, "mean_basin_volumes_Å3": {"Rb": 28.1, "Li": 3.7, "S": 38.8}}, "ground_state": {"method": "r²SCAN", "program": "our DFT code", "energy_above_hull_meV_per_atom": 0, "magnetic_order": "none"}, "notes_on_the_results": {"notes": ["The remaining notes are on the crystal's structure and ground state.", "Learned potentials relaxed some other structures of this formula and put them higher, and DFT didn't calculate them, so one may still be lower."]}, "run_times": {"this_property": ["Our DFT code, r²SCAN single point with Bader charges (6 atoms, 294 k-points): 7 s on 4 vCPUs (AMD EPYC)."]}}